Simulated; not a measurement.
{"formula": "Sr2BiIn3O8", "space_group": "R3m", "property": "phonon spectrum", "method": {"name": "harmonic phonons by finite displacements in r²SCAN", "program": "The DFT code for the forces and phonopy 4.13 for the interpolation, with our own scripts for the force constants and sums", "known_error": "In our tests of r²SCAN on insulators without moments, the highest optical frequency at Γ, without any longitudinal shift, was typically 1.3% from the measured one (91 crystals) and the entropy at 298 K 1.2% (62), with nine in ten within about 6 and 4%, but one soft polar mode was 30% too low."}, "notes": ["The force constants are from frozen waves at 4 distinct wavevectors, on a superlattice that is at least 13 Å across.", "The LO–TO splitting is from Born charges and ε∞ found by perturbation theory with r²SCAN.", "The optical frequencies at Γ are without the shift of the longitudinal modes.", "The sums over the modes are given whether or not the crystal survives to each temperature, and leave out anharmonicity and thermal expansion.", "An instability between the calculated wavevectors could be missed, as could a weak one to a uniform strain.", "The Debye temperature is that of a Debye spectrum with the same mean frequency, and can lie far from the usual one, which rests on the sound waves.", "The dispersion's lines are in the reciprocal axes of the conventional cell, and run from Γ up to the wave that doubles the primitive cell. A point with * is interpolated, which is least sure for the lowest branches, and can make a real mode imaginary. At ζ = 0 the longitudinal modes have their shift for that direction.", "Wavevectors q are in the reciprocal axes of the conventional cell.", "The vibrations are calculated without spin–orbit coupling, which can shift them with such heavy atoms.", "The remaining notes are on the crystal's structure and ground state.", "With spin–orbit coupling a gap in r²SCAN is usually too narrow, so it needn't be nearer the real one than the gap without."], "values": {"has_imaginary_modes": false, "highest_frequency_cm-1": 595, "optical_frequencies_at_gamma_cm-1": [84, 91, 91, 101, 101, 101, 124, 124, 127, 153, 153, 202, 217, 217, 239, 239, 243, 256, 284, 284, 301, 301, 303, 313, 362, 374, 374, 399, 399, 402, 419, 419, 440, 471, 471, 513, 513, 561, 589], "highest_longitudinal_frequency_at_gamma_cm-1": 595, "frequencies_at_zone_boundary_cm-1": {"q = (0, 0, 3/2)": [38, 38, 72, 72, 77, 84, 118, 118, 133, 133, 137, 143, 150, 150, 182, 208, 208, 230, 230, 247, 247, 282, 282, 314, 314, 336, 361, 366, 366, 374, 398, 398, 414, 414, 451, 472, 474, 474, 516, 516, 589, 592], "q = (1/2, 0, 1/2)": [50, 53, 68, 74, 82, 83, 102, 108, 129, 142, 146, 155, 158, 164, 179, 193, 198, 230, 243, 264, 272, 274, 283, 305, 312, 328, 334, 360, 378, 383, 395, 401, 418, 426, 435, 470, 486, 511, 523, 551, 564, 578], "q = (0, 1/2, 1)": [53, 55, 68, 72, 90, 104, 109, 124, 127, 135, 136, 148, 158, 165, 183, 190, 203, 215, 244, 259, 268, 278, 279, 316, 316, 332, 353, 356, 368, 384, 393, 403, 423, 429, 450, 465, 475, 515, 526, 542, 563, 576]}, "dispersion_cm-1": {"(ζ, 0, 0)": {"ζ = 0": [0, 0, 0, 84, 91, 92, 101, 101, 101, 124, 126, 127, 153, 153, 202, 217, 217, 239, 243, 249, 256, 285, 286, 301, 303, 310, 313, 362, 374, 394, 399, 402, 416, 419, 440, 451, 471, 512, 513, 561, 570, 589], "ζ = 3/4*": [44, 58, 69, 75, 90, 93, 110, 110, 122, 124, 137, 144, 151, 164, 190, 201, 204, 233, 238, 254, 261, 278, 288, 301, 312, 327, 352, 360, 378, 381, 391, 402, 415, 420, 443, 473, 476, 501, 514, 536, 574, 586], "ζ = 3/2": [53, 55, 68, 72, 90, 104, 109, 124, 127, 135, 136, 148, 158, 165, 183, 190, 203, 215, 244, 259, 268, 278, 279, 316, 316, 332, 353, 356, 368, 384, 393, 403, 423, 429, 450, 465, 475, 515, 526, 542, 563, 576]}, "(ζ, ζ, 0)": {"ζ = 0": [0, 0, 0, 84, 91, 92, 101, 101, 101, 124, 126, 127, 153, 153, 202, 217, 217, 239, 243, 249, 256, 285, 286, 301, 303, 310, 313, 362, 374, 394, 399, 402, 416, 419, 440, 451, 471, 512, 513, 561, 570, 589], "ζ = 1/3*": [51, 68, 73, 77, 84, 97, 109, 116, 124, 127, 142, 155, 162, 169, 178, 189, 202, 218, 253, 261, 270, 274, 287, 299, 313, 336, 340, 370, 377, 387, 394, 399, 406, 427, 441, 478, 488, 493, 541, 551, 561, 569], "ζ = 1/2": [53, 55, 68, 72, 90, 104, 109, 124, 127, 135, 136, 148, 158, 165, 183, 190, 203, 215, 244, 259, 268, 278, 279, 316, 316, 332, 353, 356, 368, 384, 393, 403, 423, 429, 450, 465, 475, 515, 526, 542, 563, 576]}, "(0, 0, ζ)": {"ζ = 0": [0, 0, 0, 84, 91, 91, 101, 101, 101, 124, 124, 127, 153, 153, 214, 217, 217, 239, 239, 243, 256, 285, 285, 301, 301, 306, 350, 362, 374, 374, 399, 399, 419, 419, 439, 471, 471, 487, 513, 513, 588, 595], "ζ = 3/4*": [24, 24, 61, 82, 82, 84, 109, 112, 112, 126, 126, 136, 153, 153, 203, 212, 212, 235, 235, 245, 251, 283, 283, 308, 308, 321, 362, 362, 370, 370, 398, 398, 417, 417, 443, 473, 473, 481, 515, 515, 589, 593], "ζ = 3/2": [38, 38, 72, 72, 77, 84, 118, 118, 133, 133, 137, 143, 150, 150, 182, 208, 208, 230, 230, 247, 247, 282, 282, 314, 314, 336, 361, 366, 366, 374, 398, 398, 414, 414, 451, 472, 474, 474, 516, 516, 589, 592]}}, "density_of_states": {"bin_width_cm-1": 40, "percent_of_modes": [1, 8, 11, 11, 7, 6, 9, 8, 5, 9, 7, 6, 4, 4, 5]}, "mean_frequency_cm-1": 281, "mean_frequency_by_element_cm-1": {"Sr": 151, "Bi": 108, "In": 166, "O": 378}, "debye_temperature_of_the_mean_frequency_K": 539, "widest_gap_cm-1": 6, "branch_groups": [{"branches": 34, "range_cm-1": [0, 429], "kinetic_energy_percent": {"O": 48, "In": 26, "Sr": 17}}, {"branches": 8, "range_cm-1": [435, 595], "kinetic_energy_percent": {"O": 95}}], "zero_point_energy_meV_per_atom": 52.2, "vibrational_free_energy_meV_per_atom": {"50 K": 52, "100 K": 49, "200 K": 37, "298 K": 15, "600 K": -89, "1000 K": -284}, "vibrational_entropy_J_per_K_mol_atoms": {"50 K": 2.4, "100 K": 7.3, "200 K": 16.9, "298 K": 24.6, "600 K": 40.4, "1000 K": 52.8}, "isochoric_heat_capacity_J_per_K_mol_atoms": {"50 K": 4.5, "100 K": 10.1, "200 K": 17.5, "298 K": 20.9, "600 K": 23.8, "1000 K": 24.5}, "isochoric_specific_heat_at_298_K_J_per_g_K": 0.341, "mean_on_site_force_constant_N_per_m": {"Sr": 147, "Bi": 249, "In": 243, "O": 148}, "rms_displacement_along_one_axis_at_298_K_Å": {"Sr": 0.089, "Bi": 0.086, "In": 0.081, "O": 0.096}, "rms_displacement_along_one_axis_at_0_K_Å": {"Sr": 0.04, "Bi": 0.032, "In": 0.035, "O": 0.058}, "rms_displacement_by_axis_at_298_K_Å": {"Sr": {"c": 0.085, "perpendicular to c": 0.091}, "Bi": {"c": 0.085, "perpendicular to c": 0.086}, "In": {"c": 0.088, "perpendicular to c": 0.077}, "O": {"c": 0.103, "perpendicular to c": 0.092}}}, "structure": {"cell": {"a": 6.616, "c": 17.718}, "sites": [["Sr", "3a", 0, 0, 0], ["Sr", "3a", 0, 0, 0.3737], ["Bi", "3a", 0, 0, 0.6177], ["In", "9b", 0.1705, 0.8295, 0.8306], ["O", "3a", 0, 0, 0.232], ["O", "3a", 0, 0, 0.7783], ["O", "9b", 0.1505, 0.8495, 0.0975], ["O", "9b", 0.1705, 0.8295, 0.569]], "relaxed_in": "r²SCAN", "starting_structure": "a calculated one from the Alexandria database"}, "ground_state": {"method": "r²SCAN", "program": "dft", "energy_above_hull_meV_per_atom": 97, "magnetic_order": "none"}, "notes_on_the_results": {"notes": ["The zone's boundary is listed only where a wave doubles the cell. The softest mode there has 51% of its kinetic energy on In, 29% on Bi and 15% on O, and moves the atoms mostly perpendicular to c. O moves furthest.", "The remaining notes are on the crystal's structure and ground state.", "Without spin–orbit coupling, a wide gap in r²SCAN of an oxide of Bi is typically within about 10% of the measured edge of absorption."]}, "run_times": {"this_property": ["r²SCAN single point, 23 runs (14 atoms, 4×4×4 k-mesh): 15 to 25 s each on 4 vCPUs, summing to 7.7 min.", "r²SCAN single point, 61 runs (28 atoms, 32 k-points): 9 to 40 s each on 16 vCPUs, summing to 16 min.", "r²SCAN DFPT permittivity and Born charges with their ground state (14 atoms, 4×4×4 k-mesh, further k-points of its own for the field's response): 17 s on 16 vCPUs (AMD EPYC).", "phonopy, phonon spectrum and thermal properties from given force constants (14 atoms): 4 s on 4 vCPUs (AMD EPYC).", "phonopy, phonon density of states from given force constants (14 atoms): 2 s on 4 vCPUs (AMD EPYC).", "phonopy, phonon dispersion from given force constants (14 atoms): 2 s on 4 vCPUs (AMD EPYC).", "Together these used 4.9 vCPU-hours."]}}